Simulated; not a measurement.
{"formula": "La5Cu4Ag", "space_group": "P4/mmm", "property": "electric field gradients and quadrupole couplings", "method": {"name": "r²SCAN", "program": "dft", "known_error": "In our tests on 74 crystals, 83 quadrupole couplings of various elements lay typically 10% from the measured ones, and within 25% four times in five, though small ones can be far off."}, "notes": ["The gradients are for atoms at rest. Vzz is the tensor's principal value of largest size. A coupling is the size of eQVzz/h, for the isotope's tabulated quadrupole moment Q (Stone, IAEA, INDC(NDS)-0833, 2021). A site's number counts its element's sites in the structure's order.", "At La1, La2, La3 and Ag, a coarser mesh of k-points may change the gradient by up to a quarter, or by 0.04 × 10²¹ V/m² where it is small."], "caution": "Some of these results are doubtful; see the notes after them.", "values": {"sites": {"La1": {"Vzz_1e21_V_per_m2": 0.66, "asymmetry": 0.0, "isotope": "139La", "quadrupole_coupling_size_MHz": 3.28, "highest_NQR_line_MHz": 0.704}, "La2": {"Vzz_1e21_V_per_m2": 1.65, "asymmetry": 0.0, "isotope": "139La", "quadrupole_coupling_size_MHz": 8.24, "highest_NQR_line_MHz": 1.77}, "La3": {"Vzz_1e21_V_per_m2": -2.53, "asymmetry": 0.0, "isotope": "139La", "quadrupole_coupling_size_MHz": 12.6, "highest_NQR_line_MHz": 2.7}, "Cu1": {"Vzz_1e21_V_per_m2": -0.04, "asymmetry": 0.0, "Vzz_axis": "along c", "isotope": "63Cu", "quadrupole_coupling_size_MHz": 0.219, "highest_NQR_line_MHz": 0.11}, "Cu2": {"Vzz_1e21_V_per_m2": 0.23, "asymmetry": 0.0, "Vzz_axis": "along c", "isotope": "63Cu", "quadrupole_coupling_size_MHz": 1.23, "highest_NQR_line_MHz": 0.615}, "Ag": {"Vzz_1e21_V_per_m2": -0.48, "asymmetry": 0.0}}}, "structure": {"cell": {"a": 3.666, "c": 18.539}, "sites": [["La", "1a", 0, 0, 0], ["La", "2g", 0, 0, 0.1959], ["La", "2g", 0, 0, 0.3901], ["Cu", "2h", 0.5, 0.5, 0.0983], ["Cu", "2h", 0.5, 0.5, 0.2943], ["Ag", "1d", 0.5, 0.5, 0.5]], "relaxed_in": "r²SCAN", "starting_structure": "a calculated one from the Alexandria database"}, "ground_state": {"method": "r²SCAN", "program": "dft", "energy_above_hull_meV_per_atom": 44, "magnetic_order": "none"}, "notes_on_the_results": {"notes": ["At Cu2, a coarser mesh of k-points changes the gradient by 21%.", "By Löwdin's projections, Cu1's d orbitals hold 9.70 electrons, and dxy + dx²−y² − (dxz + dyz)/2 − dz² is 0.00, with z along the axis of Vzz; Cu2's d orbitals hold 9.69 electrons, and dxy + dx²−y² − (dxz + dyz)/2 − dz² is 0.00, with z along the axis of Vzz. These counts move charge from anions to cations, so they compare only between sites with like neighbours, and to about 0.03 electron. A positive imbalance makes Vzz more positive, but uneven p orbitals, which aren't counted, often outweigh it."]}, "run_times": {"this_property": ["r²SCAN single point with electric field gradients, 2 runs (10 atoms): 9 s (864 k-points) and 19 s (1,536 k-points) on 16 vCPUs (AMD EPYC).", "r²SCAN single point (10 atoms, 392 k-points): 64 s on 4 vCPUs (AMD EPYC).", "Together these used 12 vCPU-minutes."]}}